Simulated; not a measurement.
{"formula": "Zr6Ir5Cu", "space_group": "Immm", "property": "Mössbauer parameters", "of": {"nucleus": "193Ir"}, "method": {"name": "r²SCAN", "program": "dft", "known_error": "These runs use's own PAW data, which differ from the ground state's."}, "notes": ["Spin–orbit coupling is left out, which can move the gradients at and beside Ir. In our tests it moved some heavy elements' by next to nothing, and Bi's in Bi₂Se₃ by over half."], "caution": "Some of these results are doubtful; see the notes after them.", "structure": {"cell": {"a": 4.538, "b": 6.864, "c": 13.643}, "sites": [["Zr", "4g", 0, 0.2543, 0], ["Zr", "8l", 0, 0.2477, 0.3338], ["Ir", "2b", 0, 0.5, 0.5], ["Ir", "4i", 0, 0, 0.1643], ["Ir", "4j", 0.5, 0, 0.3295], ["Cu", "2c", 0.5, 0.5, 0]], "relaxed_in": "r²SCAN", "starting_structure": "a guess, made by putting other elements into a known structure and scaling its cell"}, "values": {"sites": {"Ir1": {"isomer_shift_mm_per_s": 1.41, "quadrupole_splitting_mm_per_s": -1.81, "Vzz_1e21_V_per_m2": -11.7, "asymmetry": 0.02, "Vzz_axis": "along b"}, "Ir2": {"isomer_shift_mm_per_s": 1.46, "quadrupole_splitting_mm_per_s": 0.49, "Vzz_1e21_V_per_m2": 3.16, "asymmetry": 0.09, "Vzz_axis": "along b"}, "Ir3": {"isomer_shift_mm_per_s": 1.79, "quadrupole_splitting_mm_per_s": 1.08, "Vzz_1e21_V_per_m2": 6.96, "asymmetry": 0.12, "Vzz_axis": "along b"}}, "mean_isomer_shift_mm_per_s": 1.58}, "ground_state": {"method": "r²SCAN", "program": "dft", "energy_above_hull_meV_per_atom": 96, "magnetic_order": "none"}, "notes_on_the_results": {"notes": ["The parameters are for atoms at rest. Velocities are for the γ ray of 73 keV. The splitting has the sign of eQVzz, for the ground level's tabulated quadrupole moment Q of +751 mb (Stone, IAEA, INDC(NDS)-0833, 2021). A site's number counts its element's sites in the structure's order.", "At Ir2, a coarser mesh of k-points changes the quadrupole splitting by 0.08 mm/s.", "At Ir3, a coarser mesh of k-points changes the quadrupole splitting by 0.07 mm/s.", "By Löwdin's projections in the DFT code, Ir1's d orbitals hold 7.98 electrons, and dxy + dx²−y² − (dxz + dyz)/2 − dz² is −0.02, with z along the axis of Vzz; Ir2's d orbitals hold 8.03 electrons, and dxy + dx²−y² − (dxz + dyz)/2 − dz² is −0.08, with z along the axis of Vzz; Ir3's d orbitals hold 8.02 electrons, and dxy + dx²−y² − (dxz + dyz)/2 − dz² is −0.06, with z along the axis of Vzz. These counts move charge from anions to cations, so they compare only between sites with like neighbours, and to about 0.03 electron. A positive imbalance makes Vzz more positive, but uneven p orbitals, which aren't counted, often outweigh it.", "The isomer shift is against Ir metal, from the density at the nucleus by a straight line that is fitted to the measured shifts of 7 sites. So few sites make the known error itself unsure, and five of them are complex ions, which we calculated in salts of our own choice."]}, "run_times": {"this_property": ["r²SCAN single point with electric field gradients (12 atoms, 960 k-points): 3.0 min on 4 vCPUs (Intel Xeon).", "r²SCAN single point with electric field gradients on a coarser k-mesh as a check (12 atoms, 432 k-points): 32 s on 4 vCPUs (Intel Xeon).", "r²SCAN single point (12 atoms, 432 k-points): 10 s on 16 vCPUs (AMD EPYC).", "Together these used 17 vCPU-minutes."]}}